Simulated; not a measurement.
{"fragment": "Al(CH3)I", "formula": "AlCH3I", "face": "γ-TiAl(110)", "about": "Part of a network of reactions for the thermal atomic layer deposition of TiAl on itself. The slab was cut from the crystal at rev-vdW-DF2's lattice (a = 2.808, c = 4.064 Å), and is 8.4 Å thick, with its lowest 57% of atoms held and Al outermost. Its indices are those of the usual four-atom cell, whose a is √2 times that one. In rev-vdW-DF2 it had the lowest surface energy, by only 1 to 3%, of 8 endings of 5 low-index faces that aren't polar, each in its smallest cell, at chemical potentials midway between those of the film's equilibria with its two neighbouring solids. In rev-vdW-DF2's tests of this slab with Cl, CO and an adatom, a finer k-mesh than the energies' moved an energy of adsorption by up to 0.02 eV (1.3%), a wider cell (where the site was the same) by 0.02 eV (1.4%), and more held layers by 0.09 eV (6.0%), where the percentages are of those energies' mean size. The film is taken to be this form of the crystal, though it may grow in another, or be amorphous. The clean slab has no moment in rev-vdW-DF2, but r²SCAN+rVV10 has a magnetic state that is 5 meV an atom lower, which isn't used.", "method": "Plane-wave PAW DFT. rev-vdW-DF2 made the structures and vibrations, from starts that learned potentials proposed, and r²SCAN+rVV10, optB88-vdW and RPBE are single points on those structures. optB88-vdW is close kin to rev-vdW-DF2, so their agreement shows little, and RPBE has no dispersion, so it binds large fragments too weakly. A star marks what is adsorbed. Each fragment is alone in its cell on a clean face, where a film that grows is crowded and rough. Energies are electronic, with no zero-point energy unless they say so. The slab is Al48Ti36, with its lowest 48 atoms held, in a cell of 1.37 nm² by 25 Å, with a dipole correction. Its k-mesh is 2×2 shifted for structures and 3×3 for energies, which are extrapolated from a Gaussian smearing of 0.2 eV. Each energy had a search for lower electronic states. rev-vdW-DF2's also tested for a magnet, and the other methods have spin only where it found one. Free molecules and solids were relaxed in rev-vdW-DF2 too, in cells and meshes of their own, and each method has one cutoff for them and the slab. Atoms count as bonded within 1.22 times the sum of their covalent radii plus 0.1 Å, and hollows of different stacking aren't told apart. Wavenumbers are with the slab held still, so by the reduced mass the stretch of a bond to one of its atoms is too low, by up to about half where that atom is much the lighter.", "search": "The learned potential PET-MAD relaxed 112 starts, which were made by docking it at random sites. It then tried 64 changes to the lowest. Another learned potential relaxed 144 more starts. DFT relaxed 5 of the proposed structures.", "known_errors": ["Against 9 binding energies of H, O and small molecules on Ru, Rh and Ir, derived from measurements, the mean absolute error was 0.33 eV (29% of the mean size) in rev-vdW-DF2, 0.49 (43%) in r²SCAN+rVV10, 0.33 (29%) in optB88-vdW and 0.29 (25%) in RPBE. In rev-vdW-DF2, all of them were too strong. RPBE's error is mostly that of NH₃ and two alkanes, which it binds too weakly or not at all. In rev-vdW-DF2, 7 differences between them of over 0.2 eV (0.61 on average) were 25% off, and 100% had the right sign. So rev-vdW-DF2 missed our pass mark (0.2 eV and 25%, with differences under 50% off and 85% right in sign). Trends between faces are barely tested. No measured case had a halogen, a precursor or a large ligand, or was on Mo or a compound.", "In all 26 whole reactions that were checked against tabulated enthalpies (of metal halides, carbonyls and RuO₄), all four methods put the way from the gaseous precursor to the film too far uphill, by a mean 1.6 to 1.9 eV a molecule (47% to 57% of the mean size). Their spread doesn't show this error, and how it's shared among the steps is unknown.", "A random 75 early fragments were searched again, about three times as hard and from another seed. In rev-vdW-DF2 that found a state over 0.1 eV lower (3% of a mean formation energy) in 6 of them, by at most 0.8 eV. The larger ones among them had had about 50 to 65 starts on PET-MAD, where later ones have 112."], "first_starts_that_became_something_else_on_PET-MAD": {"Al(CH3)* + I*": 15}, "formation_energy_eV": {"reaction": "Al(solid) + CH4(g) + HI(g) → Al(CH3)I* + H2(g)", "rev-vdW-DF2": -1.74, "r²SCAN+rVV10": -1.83, "optB88-vdW": -1.88, "RPBE": -1.16, "range": "0.72 eV, 44% of their mean size (0.14 eV without RPBE)", "signs": "agree"}, "in_rev-vdW-DF2": {"bonded": "Al to 4 Al and 1 Ti; I to 1 Al", "bonds_to_the_slab_Å": {"Al1–Ti(s)": [2.64], "Al1–Al(s)": [2.85, 2.9, 2.9, 2.93], "I6–Al(s)": [2.72]}, "own_bonds_Å": {"Al1–C2": 1.98, "C2–H3": 1.1, "C2–H4": 1.1, "C2–H5": 1.1, "Al1–I6": 2.96}, "bader_charge_e": -0.58, "bader_charges_e": {"Al1": 0.85, "C2": -0.71, "H3": -0.02, "H4": 0.01, "H5": 0.01, "I6": -0.72}, "work_function_eV": {"clean": 4.29, "with_it": 4.53}, "d_band_centre_of_the_bonded_atoms_when_clean_eV": 1.13, "largest_move_of_a_slab_atom_Å": 0.2, "structure_Å": "Al1 0.00 0.00 1.37; C2 -0.73 -0.72 3.07; H3 -1.54 -1.45 2.90; H4 0.07 -1.22 3.63; H5 -1.12 0.10 3.69; I6 1.98 1.62 2.85; Ti(s) 0.03 0.09 -1.27; Al(s) 2.10 -1.33 -0.01; Al(s) -2.16 -1.30 -0.05; Al(s) 2.14 1.50 0.14; Al(s) -2.13 1.47 0.00"}, "run_times": ["a search for a fragment's poses with the learned potential PET-MAD (90 atoms): 463 s on 16 vCPUs (AMD EPYC).", "relaxations with a learned potential, and not DFT (90 atoms): 24 s on one shared H100.", "rev-vdW-DF2 relaxation of a slab, 6 runs (84 to 90 atoms): 24 to 265 s each on 16 vCPUs (AMD EPYC, Intel Xeon).", "rev-vdW-DF2 single point on a slab, with a search for lower electronic states, 3 runs (84 to 90 atoms): 22 to 1,193 s each on 16 vCPUs (AMD EPYC, Intel Xeon).", "r²SCAN+rVV10 single point on a slab, with a search for lower electronic states, 2 runs (84 to 90 atoms): 85 to 128 s each on 16 vCPUs (AMD EPYC).", "optB88-vdW single point on a slab, with a search for lower electronic states, 2 runs (84 to 90 atoms): 35 to 45 s each on 16 vCPUs (AMD EPYC).", "RPBE single point on a slab, with a search for lower electronic states, 2 runs (84 to 90 atoms): 26 to 123 s each on 16 vCPUs (AMD EPYC, Intel Xeon).", "rev-vdW-DF2 force constants of an adsorbate by finite differences in the DFT code (90 atoms): 423 s on 16 vCPUs (AMD EPYC)."]}